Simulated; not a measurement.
{"formula": "Sc5Mg2Ni2Pd", "space_group": "P4/mbm", "property": "Bader charges", "method": {"name": "r²SCAN, with Bader's analysis of the density", "program": "our DFT code", "known_error": "In our tests on over 100 crystals, our DFT code's and VASP's mean charges of an element differed by 0.01 e in the median, and by about 0.3 e at most, in perchlorates, where our DFT code's match a calculation with all the electrons."}, "notes": ["A Bader charge is not an oxidation state: in a salt it's usually smaller, and in an alloy it also counts how the atoms share the space.", "Our own script averages the atoms' charges, and gives any maximum of the density on a bond between two like atoms of a non-metal or metalloid to those atoms.", "Electrons between the atoms, as in an electride, count as an atom's unless the density has a maximum there."], "structure": {"cell": {"a": 10.929, "c": 3.292}, "sites": [["Sc", "2c", 0, 0.5, 0.5], ["Sc", "8j", 0.0695, 0.2016, 0.5], ["Mg", "4g", 0.1747, 0.6747, 0], ["Ni", "4g", 0.3686, 0.8686, 0], ["Pd", "2a", 0, 0, 0]], "relaxed_in": "r²SCAN", "starting_structure": "a calculated one from the Alexandria database"}, "values": {"mean_charges_e": {"Sc": 1.33, "Mg": 0.65, "Ni": -2.83, "Pd": -2.29}, "mean_basin_volumes_Å3": {"Sc": 13.5, "Mg": 15.5, "Ni": 32.6, "Pd": 32.8}}, "ground_state": {"method": "r²SCAN", "program": "our DFT code", "energy_above_hull_meV_per_atom": 4, "magnetic_order": "none"}, "run_times": {"this_property": ["Our DFT code, r²SCAN single point with Bader charges (20 atoms, 256 k-points): 40 s on 16 vCPUs (Intel Xeon)."]}}